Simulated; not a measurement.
{"step": "Co(CO)3(NO)* → Co(CO)2(NO)* + CO*", "covered_by": "Si*, 16 in the cell, or 13.7 a nm²", "face": "CoSi(100)", "about": "Part of a network of reactions for the thermal atomic layer deposition of CoSi on itself. The slab was cut from the crystal at rev-vdW-DF2's lattice (a = 4.419 Å), and is 7.5 Å thick, with its lowest 50% of atoms held and Co and Si outermost. In rev-vdW-DF2 it had the lowest surface energy, by only 1 to 3%, of 29 endings of 6 low-index faces that aren't polar, each in its smallest cell, at chemical potentials midway between those of the film's equilibria with its two neighbouring solids. In rev-vdW-DF2's tests of this slab with Cl, CO and an adatom, a finer k-mesh than the energies' moved an energy of adsorption by up to 0.008 eV (0.5%), a wider cell (where the site was the same) by 0.005 eV (0.3%), and more held layers by 0.01 eV (0.7%), where the percentages are of those energies' mean size. The clean slab has no moment in rev-vdW-DF2, but r²SCAN+rVV10 has a magnetic state that is 20 meV an atom lower, which isn't used.", "method": "Plane-wave PAW DFT in our DFT code. rev-vdW-DF2 made the structures and vibrations, from starts that learned potentials proposed, and r²SCAN+rVV10, optB88-vdW and RPBE are single points on those structures. optB88-vdW is close kin to rev-vdW-DF2, so their agreement shows little. RPBE has no dispersion, so it binds large fragments too weakly, to the slab and to each other. A star marks what is adsorbed. Energies are electronic, with no zero-point energy unless they say so. PET-MAD ran with D3 dispersion. The slab is Co48Si48, with its lowest 48 atoms held, in a cell of 1.17 nm² by 27.5 Å, with a dipole correction. Its k-mesh is 2×2 shifted for structures and 3×3 for energies, which are extrapolated from a Gaussian smearing of 0.2 eV. Each energy had a search for lower electronic states. rev-vdW-DF2's also tested for a magnet, and the other methods have spin only where it found one. In a bond or a structure the slab's atoms are marked (s) and the layer's (l), and z is from the slab's highest atom under the layer alone. Atoms count as bonded within 1.22 times the sum of their covalent radii plus 0.1 Å, and hollows of different stacking aren't told apart. Wavenumbers are with the slab held still, so by the reduced mass the stretch of a bond to one of its atoms is too low, by up to about half where that atom is much the lighter. The layer is held still too, so the stretch of a heavy atom's bond to one of its light atoms can be several times too low. The layer serves as the surface. Its atoms stay near their places in the lowest arrangement found in which all touch the slab, and none of the slab's moves by over about 1.8 Å. Each energy is taken against that layer alone. Whatever the equation names is added to the whole layer. Whether such a layer would form, or last at a process's temperature, isn't tested here. Each reactant and product is at its lowest found, in a cell of its own with the whole layer.", "the_layer_alone_in_rev-vdW-DF2": {"copies_by_their_bonds": {"Si to 1 Co and 1 Si": 6, "Si to 2 Co and 1 Si": 3, "Si to 1 Co": 2, "Si to 2 Co and 2 Si": 2, "Si to 1 Si": 2, "Si to 2 Co and 3 Si": 1}, "contacts_of_bonding_length_between_copies": {"Si–Si": 22}}, "search": "The learned potential PET-MAD began 18 scans and 40 guesses with the bonds half made, and refined the lowest. DFT tried 2 of its lowest paths, and a lower one may exist. Moves between sites are taken to be faster than the step.", "known_errors": ["Against 15 barriers of small molecules on Ru, Rh, Ir and NiAl, derived from measurements (three are those of functionals that match molecular beams, one of them RPBE), the mean absolute error was 0.41 eV (46% of the mean size) in rev-vdW-DF2, 0.50 (55%) in r²SCAN+rVV10, 0.35 (39%) in optB88-vdW and 0.16 (18%) in RPBE. On average rev-vdW-DF2 put the 7 from the gas 0.56 eV (77%) too low, the 5 splittings on the surface 0.29 eV (31%) too low and the 3 recombinations 0.28 eV (22%) too high. In rev-vdW-DF2, 29 differences between them of over 0.2 eV (0.87 on average) were 58% off, and 86% had the right sign. So rev-vdW-DF2 missed our pass mark (0.2 eV and 25%, with differences under 50% off and 85% right in sign). RPBE met it. Trends between faces are barely tested. No measured case had a halogen, a precursor or a large ligand, or was on Mo or a silicide.", "In all 26 whole reactions that were checked against tabulated enthalpies (of metal halides, carbonyls and RuO₄), all four methods put the way from the gaseous precursor to the film too far uphill, by a mean 1.6 to 1.9 eV a molecule (47% to 57% of the mean size). Their spread doesn't show this error, and how it's shared among the steps is unknown.", "That check is of clean faces. Among spectators only two values were checked, water's binding among O on Ru and CO's barrier to burning among O on Rh (with 0.44 of a layer, against the measured 0.5), and the mean absolute error was 0.18 eV (20% of the mean size) in rev-vdW-DF2, 0.33 (37%) in r²SCAN+rVV10, 0.18 (21%) in optB88-vdW and 0.27 (30%) in RPBE. These are too few for a pass.", "A lower arrangement may exist. A fragment that is no step's reactant has seldom had such a start.", "Of 161 random states and tops on covered faces, a search twice as long from another seed found one lower by over 0.1 eV for 29 (18%), by 1.12 eV at most, and only a higher one for 25. It found one for 1 of the 2 that had none.", "In 14 random cases with no spin in the narrower cells, VASP's r²SCAN+rVV10 gave the saddles' heights over their two ends within 0.008 eV of this program's on average (1.0% of their mean size), and 0.04 eV at worst."], "outcome": "The top is a saddle that was converged on DFT's forces, with a negative curvature along its mode. DFT relaxations from its two sides gave the structures before and after it. Those could stop at 0.05 eV/Å, so either may be a shelf and no true minimum.", "top_above_the_reactants_eV": {"covered": {"rev-vdW-DF2": 0.57, "r²SCAN+rVV10": 0.61, "optB88-vdW": 0.49, "RPBE": 0.46, "range": "0.15 eV, 28% of their mean size (0.12 eV without RPBE)"}}, "top_above_the_free_molecule_eV": {"covered": {"rev-vdW-DF2": -1.17, "r²SCAN+rVV10": -1.44, "optB88-vdW": -1.35, "RPBE": 0.22, "range": "1.66 eV, 159% of their mean size (0.27 eV without RPBE)", "signs": "differ, but only by RPBE's"}}, "rates": {"about": "By transition-state theory, at kT/h over the highest in free energy of the top and the two sides, with no tunnelling, diffusion or count of equivalent paths. Where two fragments meet, a constant is per site, and is to be multiplied by both coverages. The adsorbate's atoms vibrate harmonically on a rigid slab, with imaginary modes and those under 50 cm⁻¹ raised to that, which understates the entropy of what is loosely bound. They leave out the layer's own vibrations and the entropy of its arrangements. The products apart have no energy here, so no rise to them is counted.", "°C": [200, 300, 400], "forward": {"rev-vdW-DF2_zero_point_change_to_the_top_eV": -0.05, "rev-vdW-DF2_prefactor_over_the_top_at_300_°C_per_s": "3.0e+13", "log10_rate_constant_per_s": {"rev-vdW-DF2": [7.8, 8.9, 9.6], "r²SCAN+rVV10": [7.4, 8.5, 9.3], "optB88-vdW": [8.7, 9.6, 10.2], "RPBE": [9.0, 9.9, 10.4], "range": [1.6, 1.4, 1.1], "range_without_RPBE": [1.3, 1.1, 0.9]}}, "from_the_gas": {"about": "Of an ideal gas that is trapped at every collision, and then either leaves or takes this step, on 15 sites a nm².", "collisions_per_site_and_s_at_10_Pa": [6100.0, 5600.0, 5100.0], "log10_chance_per_collision": {"rev-vdW-DF2": [0.0, 0.0, 0.0], "r²SCAN+rVV10": [0.0, 0.0, 0.0], "optB88-vdW": [0.0, 0.0, 0.0], "RPBE": [-7.3, -6.8, -6.4], "range": [7.3, 6.8, 6.4], "range_without_RPBE": [0.0, 0.0, 0.0]}}}, "in_rev-vdW-DF2": {"apart": {"Co(CO)3(NO)*": "Co to 2 Si; N to 1 Si; O to 1 Si", "CO*": "C to 2 Si"}, "along_the_path": {"before": {"eV_against_the_top_on_the_structures_mesh": -0.56, "parting_Co1–C6_Å": 1.81, "bonded": "Co to 2 Si; N to 1 Si; O to 1 Si"}, "top": {"eV_against_the_top_on_the_structures_mesh": 0.0, "parting_Co1–C6_Å": 2.51, "bonded": "Co to 2 Si; N to 1 Si; O to 1 Si"}, "after": {"eV_against_the_top_on_the_structures_mesh": -0.1, "parting_Co1–C6_Å": 3.48, "bonded": "Co to 2 Si; N to 1 Si; O to 1 Si"}}, "at_the_top": {"bonds_to_the_slab_Å": {"Co1–Si(l)": [2.28, 2.4], "N8–Si(l)": [1.78], "O9–Si(l)": [1.72]}, "own_bonds_Å": {"Co1–C2": 1.8, "C2–O3": 1.15, "Co1–C4": 1.76, "C4–O5": 1.16, "C6–O7": 1.14, "Co1–N8": 1.88, "N8–O9": 1.43}, "bader_charge_e": -1.89, "bader_charges_e": {"Co1": 0.38, "C2": 0.96, "O3": -1.12, "C4": 0.9, "O5": -1.12, "C6": 1.08, "O7": -1.13, "N8": -0.88, "O9": -0.96}, "work_function_eV": {"the_layer_alone": 4.54, "with_it": 4.81}, "wavenumbers_cm-1": "147i 13 47 52 59 72 80 96 127 137 168 185 228 335 366 409 431 457 508 515 535 563 766 784 1972 2011 2064", "structure_Å": "Co1 0.00 0.00 3.54; C2 -1.17 -0.92 4.56; O3 -1.91 -1.61 5.10; C4 1.52 -0.71 4.07; O5 2.52 -1.18 4.41; C6 0.35 1.85 5.21; O7 -0.14 2.82 5.57; N8 -1.16 1.34 2.91; O9 -2.57 1.29 3.11; Si(l) 1.18 0.64 1.55; Si(l) -0.15 -1.53 1.86; Si(l) -0.67 2.22 1.44; Si(l) -3.41 1.86 1.72"}}, "notes": ["The clean face's top is no saddle.", "Where a top lies below the reactants or the products, the barrier is only the rise to the higher of those."], "doubts": ["Some of these results are doubtful; see the notes after them."], "notes_on_the_results": {"doubts": ["In rev-vdW-DF2 1 of 2 starts of Co(CO)3(NO)* didn't stay as they were. The lowest of those became CoN(CO)3* + O*, 2.85 eV below the given state, which may be short-lived.", "Co(CO)3(NO)* on the clean face has a pose 0.45 eV lower in rev-vdW-DF2 that counts as broken, though its Co–C distance is only 2.57 Å, so its energy depends on where a bond is taken to end.", "In rev-vdW-DF2 4 of 5 starts of Co(CO)3(NO)* on the clean face didn't stay as they were. The lowest of those became CoN(CO)2* + CO* + O*, 3.19 eV below the given state, which may be short-lived.", "On PET-MAD 12 of 112 starts of Co(CO)3(NO)* on the clean face broke up, so it may split as it lands. Its state is only the lowest that stayed whole.", "In rev-vdW-DF2 1 of 5 starts of CO* didn't stay as they were. The lowest of those moved an atom of the surface by 1.7 Å, 0.03 eV below the given state, which may be short-lived."]}, "run_times": ["a search for a fragment's layers with the learned potential PET-MAD (120 atoms): 4,148 s on 16 vCPUs (AMD EPYC).", "anneals by molecular dynamics, and relaxations with a learned potential, and not DFT (112 atoms): 157 s on one shared H100.", "relaxations with a learned potential, and not DFT (112 atoms): 2 s on one shared H100.", "rev-vdW-DF2 relaxation of a slab in our DFT code, 5 runs (112 atoms): 84 to 153 s each on 16 vCPUs (AMD EPYC, Intel Xeon).", "rev-vdW-DF2 single point on a slab in our DFT code, with a search for lower electronic states, 3 runs (112 atoms): 28 to 774 s each on 16 vCPUs (AMD EPYC, Intel Xeon).", "a search for a fragment's poses with the learned potential PET-MAD (121 atoms): 2,811 s on 16 vCPUs (Intel Xeon).", "a search for a step's saddles with the learned potential PET-MAD (121 atoms): 2,141 s on 16 vCPUs (Intel Xeon).", "rev-vdW-DF2 search for a saddle and its ends in our DFT code, with the learned potential PET-MAD choosing the steps (121 atoms): 2,508 s on 16 vCPUs (Intel Xeon).", "r²SCAN+rVV10 single point on a slab in our DFT code, with a search for lower electronic states, 2 runs (112 to 121 atoms): 271 to 357 s each on 16 vCPUs (Intel Xeon).", "optB88-vdW single point on a slab in our DFT code, with a search for lower electronic states, 2 runs (112 to 121 atoms): 52 to 80 s each on 16 vCPUs (AMD EPYC).", "RPBE single point on a slab in our DFT code, with a search for lower electronic states, 2 runs (112 to 121 atoms): 97 to 149 s each on 16 vCPUs (AMD EPYC, Intel Xeon).", "rev-vdW-DF2 single point on a slab in our DFT code, with a search for lower electronic states (121 atoms): 265 s on 32 vCPUs (Intel Xeon).", "rev-vdW-DF2 force constants of an adsorbate by finite differences in our DFT code, 2 runs (121 atoms): 1,489 to 1,507 s each on 16 vCPUs (Intel Xeon)."]}